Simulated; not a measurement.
{"formula": "HfRh3Ga2", "space_group": "P-3m1", "property": "Bader charges", "method": {"name": "r²SCAN, with Bader's analysis of the density", "program": "our DFT code", "known_error": "In our tests on over 100 crystals, our DFT code's and VASP's mean charges of an element differed by 0.01 e in the median, and by about 0.3 e at most, in perchlorates, where our DFT code's match a calculation with all the electrons."}, "notes": ["Sites are numbered by element in the order of the structure's list, and are given only where an element's atoms differ by 0.05 e or more.", "A Bader charge is not an oxidation state: in a salt it's usually smaller, and in an alloy it also counts how the atoms share the space.", "Our own script averages the atoms' charges, and gives any maximum of the density on a bond between two like atoms of a non-metal or metalloid to those atoms.", "Electrons between the atoms, as in an electride, count as an atom's unless the density has a maximum there.", "The values leave out spin–orbit coupling."], "values": {"mean_charges_e": {"Hf": 1.73, "Rh": -0.89, "Ga": 0.46}, "charges_of_unlike_sites_e": {"Rh1": -0.92, "Rh2": -0.7, "Rh3": -1.04, "Ga1": 0.3, "Ga2": 0.63, "Ga3": 0.46}, "mean_basin_volumes_Å3": {"Hf": 12.0, "Rh": 17.5, "Ga": 12.0}}, "structure": {"cell": {"a": 4.368, "c": 10.702}, "sites": [["Hf", "2d", "1/3", "2/3", 0.1727], ["Rh", "2c", 0, 0, 0.264], ["Rh", "2d", "1/3", "2/3", 0.424], ["Rh", "2d", "1/3", "2/3", 0.9176], ["Ga", "1a", 0, 0, 0], ["Ga", "1b", 0, 0, 0.5], ["Ga", "2d", "1/3", "2/3", 0.666]], "relaxed_in": "r²SCAN", "starting_structure": "a calculated one from the Alexandria database"}, "ground_state": {"method": "r²SCAN", "program": "our DFT code", "energy_above_hull_meV_per_atom": 33, "magnetic_order": "none"}, "run_times": {"this_property": ["Our DFT code, r²SCAN single point with Bader charges (12 atoms, 605 k-points): 41 s on 4 vCPUs (AMD EPYC)."]}}